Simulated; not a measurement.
{"formula": "ZnNiPt2O6", "space_group": "Cmmm", "property": "dielectric response", "method": {"name": "r²SCAN+U (U = 2.4 eV on Ni) perturbation theory, at 0 K", "program": "dft", "known_error": "In our tests against measurements, in r²SCAN without a U, electronic permittivities over 5, in transition metals' compounds, were typically 16% too high (12 crystals), and static ones under 20 in those compounds were 13% off (10, mostly measured at room temperature)."}, "notes": ["In our tests on crystals that have gaps under 1.5 eV and no Pb or Bi, the electronic permittivity was up to 40% off.", "The indices and the reflectance, at normal incidence, hold well below the gap and above the vibrations, and the polarisability is by Clausius and Mossotti's relation. A single permittivity is a mean over directions, and the single index and the reflectance follow from the mean electronic permittivity. The principal indices are listed lowest first, and the birefringence is their spread.", "Tensors have x along a and y in the plane of a and b, and a Born tensor is that of the atom at its site's listed position, with a row for each direction of the field. An element's sites are numbered in the structure's order.", "The listed frequencies are harmonic, at Γ and transverse, with each degenerate set given once. Stability away from Γ wasn't calculated.", "The values leave out spin–orbit coupling.", "The remaining notes are on the crystal's structure and ground state.", "In a compound of low-spin Fe, Co or Ni without moments, the gap in r²SCAN+U can be too wide as well as too narrow."], "caution": "Some of these results are doubtful; see the notes after them.", "structure": {"cell": {"a": 6.932, "b": 9.758, "c": 3.136}, "sites": [["Zn", "2a", 0, 0, 0], ["Ni", "2b", 0.5, 0, 0], ["Pt", "4f", 0.25, 0.25, 0.5], ["O", "4j", 0, 0.1448, 0.5], ["O", "8p", 0.1971, 0.3739, 0]], "relaxed_in": "r²SCAN+U (U = 2.4 eV on Ni)", "starting_structure": "a calculated one, made by putting other elements into a structure from the Materials Project or the Crystallography Open Database and relaxing it with the learned potential PET-OMat"}, "values": {"static_permittivity": 12.4, "electronic_permittivity": 8.15, "ionic_permittivity": 4.25, "refractive_index": 2.86, "principal_refractive_indices": [2.801, 2.818, 2.944], "birefringence": 0.143, "reflectance_below_the_gap": 0.232, "electronic_polarisability_Å3_per_formula_unit": 17.8, "static_permittivity_tensor": [[13.1, 0, 0], [0, 11.5, 0], [0, 0, 12.6]], "electronic_permittivity_tensor": [[7.85, 0, 0], [0, 7.94, 0], [0, 0, 8.67]], "born_charges_e": [{"site": "Zn", "mean": 2.46, "tensor": [[1.98, 0, 0], [0, 3.19, 0], [0, 0, 2.2]]}, {"site": "Ni", "mean": 1.08, "tensor": [[1.75, 0, 0], [0, 2.37, 0], [0, 0, -0.88]]}, {"site": "Pt", "mean": 2.68, "tensor": [[2.24, 1.38, 0], [0.96, 1.38, 0], [0, 0, 4.41]]}, {"site": "O1", "mean": -1.6, "tensor": [[-2.67, 0, 0], [0, -1.31, 0], [0, 0, -0.83]]}, {"site": "O2", "mean": -1.42, "tensor": [[-0.72, 0.47, 0], [0.6, -1.43, 0], [0, 0, -2.12]]}], "infrared_active_frequencies_cm-1": [85, 151, 151, 175, 213, 228, 276, 326, 417, 434, 511, 557, 629, 648, 702, 745], "permittivity_that_each_adds": [1.28, 0.67, 0.37, 0.0, 0.34, 0.13, 0.0, 0.07, 0.13, 0.0, 0.07, 0.13, 0.47, 0.34, 0.2, 0.04], "other_optical_frequencies_cm-1": [125, 262, 294, 397, 536, 553, 568, 600, 654, 689, 729], "highest_polar_longitudinal_frequency_cm-1": 755}, "ground_state": {"method": "r²SCAN+U", "program": "dft", "energy_above_hull_meV_per_atom": 51, "magnetic_order": "none"}, "notes_on_the_results": {"notes": ["The k-mesh may be coarse for the vibrations. It wasn't refined further, since a small error in their forces would change the static permittivity by under 4%.", "Of the 4.25 that the ions add to the mean permittivity, 1.28 comes from the vibration at 85 cm⁻¹ (kinetic energy 83% Zn and 15% Pt), 0.67 from that at 151 cm⁻¹ (44% Pt and 44% Zn) and 0.47 from that at 629 cm⁻¹ (88% O). The polar vibrations' mean frequency, weighted by what each adds and taken over inverse squares, is 133 cm⁻¹.", "The lowest optical vibration's kinetic energy is 83% Zn and 15% Pt, and the highest one's 87% O.", "The structure's symmetry forbids piezoelectricity."]}, "run_times": {"this_property": ["r²SCAN+U DFPT Γ-point phonons, permittivity and Born charges with their ground state (10 atoms, 144 k-points, further k-points of its own for the field's response): 40 s on 16 vCPUs (AMD EPYC)."]}}